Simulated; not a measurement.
{"material": "amorphous SiO₂/largely crystalline HfO₂ with an oxide layer of 75% Sc and 25% Mo", "family": "dipole layers between amorphous silica and largely crystalline hafnia", "design": {"dopant": "Sc", "codopant": "Mo", "share": 25}, "added_cations_1e14_per_cm2": {"Mo": 1.81, "Sc": 5.44}, "method": "Learned potentials made this structure. NEP89 quenched the two films, and PET-MAD relaxed them, and then, with every mass set to 25 u, melted the middle of the stack at 5000 K, held it at 3200 K for 4.5 ps, cooled it to 1400 K in 9 ps and then to 100 K, and relaxed it. r²SCAN at 500 eV (PAW, Γ point, dipole correction) then relaxed it for up to 12 steps, towards 0.12 eV/Å. Atoms tagged 0 stayed where the potentials put them, and those tagged 2 moved as one body. The undoped stacks' and crystalline oxides' values were calculated beforehand in the DFT code, with the same PAW files. A threshold shift is the vacuum step of a blank, which is the same stack with a layer of HfO₂, less this stack's.", "check_against_measurements": "This method missed its check: for six elements, differences between mean shifts were 0.32 V off, where 0.25 was allowed and predicting no change gives 0.44. That supports a large change's direction, and not its size. The other quantities are unchecked. No measured shift was compared for Mo. Measured with Sc alone, in other stacks: −0.05 V for a whole film of its oxide, with fixed charge taken out (Adachi et al., ECS Transactions 11(4), 157, 2007).", "limits": "There is no silicon channel, gate metal or fixed charge, and the layer was put at the interface by hand. The potentials have no explicit long-range electrostatics. PET-MAD's energies favour large dipoles more than r²SCAN's do, so it probably exaggerates differences between layers. The slab's free faces can set its gap. The melt's height is fixed by an assumed volume for each oxide, which the added thickness mostly repeats.", "note": "This is one small glass. Its step scatters from glass to glass by 0.6 to 1.2 V, depending on the layer, so only the mean of many is a prediction. A state's shares are as the DFT code divides it among the atoms, and another division would give other shares.", "zero_of_the_shifts": "The blank only adds HfO₂ to HfO₂, which should shift nothing, yet its vacuum step lies 0.26 ± 0.05 V from that of the stack with no layer, for an unknown cause. So the zero of these shifts is unsure by about that much, and those from the blank were mostly more negative than the measured ones. This layer's mean shift is negative from the blank and positive from the stack with no layer, so the calculation doesn't show which way it moves a threshold.", "threshold_shift_of_all_cells_V": {"mean": -0.052, "standard_error": 0.078, "cells": 125, "mean_from_the_stack_with_no_layer": 0.204}, "left_out_of_the_mean_because": "the gap was under 0.2 eV", "r2SCAN": {"vacuum_step_hafnia_less_silica_eV": -3.969, "slab_gap_eV": 0.025, "highest_filled_state_shares": {"O": 0.94, "Si": 0.06, "Hf": 0.0, "Mo": 0.0, "Sc": 0.0}, "lowest_empty_state_shares": {"O": 0.32, "Si": 0.0, "Hf": 0.03, "Mo": 0.58, "Sc": 0.07}, "threshold_shift_V": 2.915, "largest_force_left_eV_per_angstrom": 0.06, "dopants": {"Mo": {"effective_coordination_number": 3.84, "oxygen_bond_angstrom": 1.818, "share_of_its_oxygens_on_Si": 0.0, "share_of_its_oxygens_on_Hf": 0.5}, "Sc": {"effective_coordination_number": 5.22, "oxygen_bond_angstrom": 2.106, "share_of_its_oxygens_on_Si": 0.08, "share_of_its_oxygens_on_Hf": 0.83}}, "Si_O_Si_bridges": 44, "oxygens_on_one_Si": 8, "O_O_bonds": 0}, "structure_from_the_learned_potentials": {"cell_angstrom": [10.5, 10.5, 29.0], "elements": "O Si O O O Si Si Si Si O O Si O O Si O O Si O O O Si O O O O O Si Si Si O O O O O Si O Si O Si O O O Si Si O O O Si Si O O Si O Si O O O O O O Si O O Si O O O O O O Si Hf O O Hf O Hf O Hf O O Hf O Hf O O O O O Hf Hf Hf O O Hf O O O Hf O Hf O Hf O O O O Hf Hf Hf Hf O Hf O O O Hf O O O O O Hf O Hf O O O O Hf O O O O Hf O O O O O Hf O O O Mo O Sc O O O O Sc O Mo O Sc O Sc O O O Sc O O O Sc", "tags": "00010110100001111010110111100011010001011100000110011110100001100101011122221121112222111111222122112222111122111222211221212211111221112122221111111111111111111111111", "positions_angstrom": [[9.705, 2.914, 5.277], [5.353, 4.503, 6.687], [2.316, 9.972, 5.801], [6.143, 3.749, 10.558], [0.91, 6.389, 7.617], [8.103, 3.82, 13.574], [5.108, 0.161, 11.867], [0.956, 6.766, 6.018], [1.355, 7.274, 11.481], [6.154, 0.969, 7.883], [7.594, 1.298, 5.715], [10.492, 2.656, 8.427], [0.578, 3.699, 7.331], [7.458, 7.705, 14.123], [4.852, 2.813, 10.84], [1.682, 7.404, 9.911], [8.354, 4.53, 15.074], [9.18, 1.547, 6.053], [3.638, 10.465, 12.513], [6.654, 5.392, 6.308], [1.123, 3.358, 11.636], [2.162, 9.967, 12.097], [1.204, 1.643, 8.805], [2.198, 8.354, 12.309], [8.742, 9.55, 12.388], [5.398, 1.756, 11.962], [9.14, 4.104, 12.355], [7.882, 5.614, 7.314], [3.874, 9.891, 6.338], [2.011, 6.292, 8.803], [8.047, 2.262, 14.141], [6.285, 6.356, 9.876], [5.508, 2.968, 6.17], [1.828, 5.799, 11.963], [10.183, 0.298, 5.704], [0.75, 9.684, 6.267], [4.953, 0.424, 5.635], [6.961, 7.703, 9.169], [9.308, 1.839, 7.652], [2.206, 4.439, 11.133], [10.024, 10.03, 10.082], [3.657, 3.782, 11.382], [0.666, 5.363, 5.195], [6.073, 1.426, 6.317], [3.725, 6.947, 6.5], [9.153, 5.271, 6.469], [5.13, 4.514, 8.308], [2.08, 4.85, 9.549], [10.039, 3.093, 11.415], [10.303, 4.247, 6.01], [4.221, 5.457, 6.043], [9.844, 3.244, 9.806], [0.898, 0.047, 9.295], [5.977, 8.765, 8.57], [6.317, 4.818, 9.384], [3.804, 10.355, 7.902], [9.654, 1.658, 12.006], [2.442, 7.147, 5.564], [4.506, 8.368, 6.263], [0.769, 9.697, 7.9], [0.193, 8.203, 5.801], [7.505, 9.233, 13.432], [6.219, 9.178, 16.285], [7.91, 7.113, 7.964], [4.909, 0.551, 8.852], [1.986, 10.304, 10.491], [7.689, 4.542, 8.535], [4.368, 1.978, 9.522], [3.37, 6.848, 8.097], [1.014, 0.017, 13.092], [8.002, 8.272, 10.302], [9.31, 8.874, 10.967], [0.989, 6.775, 23.367], [0.981, 2.772, 21.799], [0.989, 5.298, 21.983], [4.487, 1.521, 23.379], [0.885, 9.121, 18.221], [9.813, 5.292, 18.264], [2.739, 5.624, 23.799], [0.934, 2.519, 19.689], [9.684, 1.429, 19.953], [4.37, 6.474, 17.906], [6.237, 4.184, 22.273], [6.239, 0.372, 23.805], [0.986, 1.517, 23.378], [7.985, 0.051, 21.984], [6.252, 9.118, 20.148], [9.715, 9.182, 20.169], [2.629, 3.941, 20.081], [6.844, 6.614, 16.664], [6.148, 5.206, 18.1], [4.569, 2.513, 19.785], [7.988, 6.773, 23.369], [4.484, 8.021, 21.791], [0.987, 0.053, 21.977], [9.78, 0.757, 13.733], [2.736, 2.814, 23.753], [7.982, 2.774, 21.793], [0.877, 3.871, 18.043], [8.082, 8.306, 16.127], [6.24, 8.064, 23.747], [7.987, 1.522, 23.377], [4.488, 0.049, 21.99], [2.737, 4.182, 22.277], [4.242, 2.648, 14.389], [6.169, 1.396, 19.446], [2.722, 9.144, 20.108], [10.147, 8.959, 15.808], [6.237, 9.436, 22.275], [9.736, 9.438, 22.263], [4.495, 7.929, 19.635], [1.039, 7.801, 19.708], [6.128, 9.753, 12.793], [4.488, 6.768, 23.374], [2.731, 8.066, 23.744], [9.73, 2.818, 23.755], [7.983, 8.024, 21.784], [6.458, 5.827, 14.709], [2.877, 1.418, 19.612], [9.738, 5.629, 23.797], [4.487, 5.297, 21.984], [4.441, 9.348, 18.168], [9.738, 8.069, 23.734], [2.786, 5.112, 18.397], [4.484, 2.77, 21.794], [2.736, 9.435, 22.269], [5.85, 1.708, 16.595], [2.902, 4.01, 16.39], [9.73, 3.952, 20.031], [6.325, 3.933, 20.075], [7.97, 8.018, 19.741], [9.739, 0.374, 23.795], [6.238, 5.622, 23.797], [3.222, 1.442, 16.723], [6.443, 6.677, 19.451], [7.996, 2.611, 19.566], [2.733, 0.372, 23.798], [8.029, 4.168, 17.988], [7.987, 5.301, 21.982], [0.99, 8.023, 21.78], [6.234, 2.815, 23.748], [9.736, 4.186, 22.278], [9.416, 6.843, 16.961], [0.883, 1.221, 18.026], [9.663, 6.666, 19.681], [4.37, 2.826, 16.039], [1.186, 6.428, 17.91], [7.662, 2.77, 16.113], [10.276, 7.688, 11.538], [5.21, 10.268, 10.3], [0.067, 1.843, 15.214], [6.678, 4.537, 13.234], [4.618, 7.914, 16.32], [5.868, 4.204, 16.106], [0.845, 7.688, 16.285], [8.23, 1.457, 17.767], [6.347, 0.031, 17.802], [2.782, 6.631, 19.837], [9.757, 0.027, 18.506], [0.91, 6.582, 15.031], [2.526, 8.384, 16.305], [8.174, 10.054, 14.689], [2.601, 10.366, 18.296], [8.113, 9.217, 18.044], [4.75, 6.704, 14.835], [4.528, 3.859, 18.281], [1.379, 2.438, 16.461]]}, "structure_after_r2SCAN": {"cell_angstrom": [10.5, 10.5, 29.0], "elements": "O Si O O O Si Si Si Si O O Si O O Si O O Si O O O Si O O O O O Si Si Si O O O O O Si O Si O Si O O O Si Si O O O Si Si O O Si O Si O O O O O O Si O O Si O O O O O O Si Hf O O Hf O Hf O Hf O O Hf O Hf O O O O O Hf Hf Hf O O Hf O O O Hf O Hf O Hf O O O O Hf Hf Hf Hf O Hf O O O Hf O O O O O Hf O Hf O O O O Hf O O O O Hf O O O O O Hf O O O Mo O Sc O O O O Sc O Mo O Sc O Sc O O O Sc O O O Sc", "tags": "00010110100001111010110111100011010001011100000110011110100001100101011122221121112222111111222122112222111122111222211221212211111221112122221111111111111111111111111", "positions_angstrom": [[9.705, 2.914, 5.277], [5.353, 4.503, 6.687], [2.316, 9.972, 5.801], [6.162, 3.765, 10.551], [0.91, 6.389, 7.617], [8.181, 4.226, 13.408], [5.036, 0.249, 11.826], [0.956, 6.766, 6.018], [1.343, 7.313, 11.474], [6.154, 0.969, 7.883], [7.594, 1.298, 5.715], [10.492, 2.656, 8.427], [0.578, 3.699, 7.331], [7.591, 8.058, 13.978], [4.846, 2.865, 10.795], [1.667, 7.41, 9.908], [8.447, 5.006, 14.875], [9.18, 1.547, 6.053], [3.609, 10.51, 12.538], [6.654, 5.392, 6.308], [1.167, 3.385, 11.633], [2.156, 10.008, 12.05], [1.204, 1.643, 8.805], [2.182, 8.403, 12.305], [8.785, 9.752, 12.244], [5.338, 1.826, 11.955], [9.259, 4.363, 12.214], [7.882, 5.614, 7.314], [3.874, 9.891, 6.338], [2.011, 6.292, 8.803], [8.023, 2.713, 14.051], [6.302, 6.371, 9.876], [5.508, 2.968, 6.17], [1.823, 5.84, 11.974], [10.183, 0.298, 5.704], [0.75, 9.684, 6.267], [4.953, 0.424, 5.635], [6.97, 7.715, 9.157], [9.308, 1.839, 7.652], [2.228, 4.491, 11.13], [10.05, 10.081, 10.04], [3.688, 3.866, 11.359], [0.666, 5.363, 5.195], [6.073, 1.426, 6.317], [3.725, 6.947, 6.5], [9.153, 5.271, 6.469], [5.13, 4.514, 8.308], [2.073, 4.861, 9.553], [10.079, 3.233, 11.356], [10.303, 4.247, 6.01], [4.221, 5.457, 6.043], [9.877, 3.34, 9.763], [0.928, 0.058, 9.262], [5.98, 8.782, 8.588], [6.322, 4.835, 9.372], [3.804, 10.355, 7.902], [9.604, 1.838, 11.969], [2.442, 7.147, 5.564], [4.506, 8.368, 6.263], [0.769, 9.697, 7.9], [0.193, 8.203, 5.801], [7.534, 9.536, 13.234], [6.222, 9.674, 16.11], [7.91, 7.113, 7.964], [4.909, 0.551, 8.852], [2.021, 10.311, 10.451], [7.689, 4.542, 8.535], [4.364, 1.999, 9.506], [3.37, 6.848, 8.097], [1.016, 0.129, 13.01], [8.008, 8.295, 10.298], [9.328, 8.931, 10.9], [1.02, 7.52, 23.05], [1.011, 3.518, 21.482], [1.019, 6.043, 21.666], [4.517, 2.266, 23.062], [0.904, 9.796, 17.883], [9.836, 5.929, 17.972], [2.769, 6.369, 23.482], [0.969, 3.227, 19.386], [9.72, 2.148, 19.692], [4.404, 7.136, 17.585], [6.267, 4.929, 21.956], [6.269, 1.117, 23.488], [1.016, 2.262, 23.062], [8.015, 0.796, 21.668], [6.291, 9.861, 19.806], [9.743, 9.903, 19.871], [2.641, 4.676, 19.77], [6.979, 7.116, 16.436], [6.177, 5.858, 17.834], [4.606, 3.194, 19.486], [8.018, 7.518, 23.053], [4.514, 8.766, 21.474], [1.017, 0.798, 21.66], [9.856, 0.956, 13.661], [2.766, 3.559, 23.436], [8.013, 3.519, 21.476], [0.872, 4.536, 17.731], [8.104, 8.839, 15.899], [6.27, 8.809, 23.43], [8.017, 2.267, 23.06], [4.518, 0.794, 21.673], [2.767, 4.927, 21.96], [4.303, 3.239, 14.161], [6.221, 2.1, 19.226], [2.723, 9.871, 19.809], [10.167, 9.567, 15.429], [6.267, 10.181, 21.958], [9.766, 10.183, 21.946], [4.514, 8.616, 19.302], [1.077, 8.502, 19.379], [6.088, 9.869, 12.709], [4.518, 7.514, 23.057], [2.761, 8.812, 23.427], [9.76, 3.563, 23.438], [8.013, 8.769, 21.467], [6.544, 6.278, 14.483], [2.902, 2.135, 19.334], [9.768, 6.374, 23.48], [4.517, 6.042, 21.667], [4.42, 10.042, 17.878], [9.768, 8.814, 23.417], [2.818, 5.774, 18.037], [4.514, 3.515, 21.477], [2.766, 10.18, 21.952], [5.826, 2.247, 16.425], [2.908, 4.648, 16.138], [9.787, 4.684, 19.764], [6.338, 4.654, 19.794], [8.006, 8.696, 19.441], [9.769, 1.119, 23.478], [6.268, 6.367, 23.481], [3.171, 2.042, 16.456], [6.443, 7.398, 19.162], [8.019, 3.275, 19.294], [2.763, 1.117, 23.481], [8.065, 4.799, 17.765], [8.017, 6.046, 21.665], [1.02, 8.768, 21.464], [6.264, 3.56, 23.431], [9.766, 4.931, 21.961], [9.504, 7.47, 16.66], [0.896, 1.912, 17.774], [9.68, 7.374, 19.348], [4.389, 3.413, 15.806], [1.224, 7.094, 17.616], [7.634, 3.302, 15.916], [10.272, 7.761, 11.547], [5.149, 10.286, 10.297], [0.137, 2.212, 14.994], [6.798, 4.994, 13.019], [4.567, 8.521, 15.923], [5.929, 4.764, 15.901], [0.847, 8.284, 15.95], [8.262, 2.08, 17.542], [6.322, 0.587, 17.581], [2.822, 7.358, 19.512], [9.78, 0.724, 18.219], [0.947, 7.148, 14.728], [2.518, 8.982, 15.974], [8.087, 10.474, 14.466], [2.601, 11.082, 17.981], [8.181, 9.852, 17.754], [4.853, 7.22, 14.582], [4.55, 4.516, 17.996], [1.396, 3.066, 16.137]]}, "run_times": ["melt and quench of 2 cells with the learned potential PET-MAD, 64 runs (167 atoms): 2,486 to 5,265 s each on 4 vCPUs (AMD EPYC, Intel Xeon).", "r²SCAN relaxation, 127 runs (167 atoms): 100 to 968 s each on 16 vCPUs (AMD EPYC, Intel Xeon).", "HSE06 single point, 4 runs (167 atoms): 435 to 449 s each on 16 vCPUs (AMD EPYC)."]}